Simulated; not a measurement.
{"formula": "AgSnCl6", "space_group": "C2/m", "property": "magnetic ground state among collinear orders", "method": {"name": "r²SCAN+rVV10", "program": "dft", "known_error": "On insulators without a U in our tests, it told rightly whether a magnet has a net moment or is an antiferromagnet in 124 of 135, missed measured ordered moments by 0.4 μB on average, and gave an order to 9 of 22 that really have none. Its competing phases and elements may have used any of our builds. Put on one zero, their energies agreed within 0.13 meV per atom in nine of ten, but about one magnetic run in fifty ended in another state."}, "notes": ["The moments are spins alone, and a site's is that within a sphere whose radius is about 0.4 of its atom's shortest bond.", "A label such as Cl2 counts that element's sites, in the structure's order.", "The values with spin–orbit coupling rest on a further run, with no atom moved and the spins started along c. All the others leave it out.", "Without a U, the gap in r²SCAN+rVV10 of a compound with moments on an open d shell can be several times too narrow."], "caution": "Some of these results are doubtful; see the notes after them.", "values": {"magnetic_order": "antiferromagnetic", "kind_of_order_is_decided_in_this_method": true, "net_moment_μB_per_formula_unit": 0.0, "site_moments_μB": {"Ag": [0.36, -0.36], "Cl2": [0.12, -0.12]}, "with_spin_orbit": {"sizes_of_spin_moments_μB": {"Ag": 0.36}}, "without_it_on_the_same_k_points": {"sizes_of_spin_moments_μB": {"Ag": 0.36}}, "list_of_orders": [{"order": "the ground state's order (spins opposed in half of the Ag–Ag pairs at 6.19 Å and half at 6.42 Å)", "energy_meV_per_magnetic_atom": -19.0}, {"order": "spins opposed in none of the Ag–Ag pairs at 6.19 Å and half at 6.42 Å", "energy_meV_per_magnetic_atom": -18.9}, {"order": "spins opposed in all of the Ag–Ag pairs at 6.19 Å and half at 6.42 Å", "energy_meV_per_magnetic_atom": -17.7}, {"order": "spins opposed in half of the Ag–Ag pairs at 6.19 Å and all at 6.42 Å", "energy_meV_per_magnetic_atom": -0.9}, {"order": "parallel spins", "energy_meV_per_magnetic_atom": 0}]}, "structure": {"cell": {"a": 6.413, "b": 10.588, "c": 6.421, "beta": 111.76}, "sites": [["Ag", "2a", 0, 0, 0], ["Sn", "2d", 0, 0.5, 0.5], ["Cl", "4i", 0.2761, 0, 0.724], ["Cl", "8j", 0.247, 0.1614, 0.2473]], "relaxed_in": "r²SCAN+rVV10", "starting_structure": "a calculated one from the Alexandria database"}, "ground_state": {"method": "r²SCAN+rVV10", "program": "dft", "energy_above_hull_meV_per_atom": 2}, "notes_on_the_results": {"notes": ["By their coarse meshes of k-points, the list's energies can be several meV off.", "Spins are opposed in half of the Ag–Ag pairs at 6.19 Å and in half at 6.42 Å. The spins form alternating (110) layers, 5.2 Å apart. With its spins parallel, the net moment is 1.00 μB per formula unit, which counts the spin outside the spheres too.", "This is the lowest state found from 11 collinear starts. The list's distances and energies, per Ag, are from rougher runs with fewer k-points, on the structure relaxed from parallel spins. With the two compared states relaxed and with the full k-points, this state lies 19.6 meV per Ag below parallel spins. The list leaves out further states, from +0.2 up."]}}